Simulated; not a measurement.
{"formula": "Co3(AsO4)2", "space_group": "P2_1/c", "property": "refractive index and optical absorption", "method": {"name": "r²SCAN+U by independent particles, moved to HSE06's gap, without excitons, local fields, phonons or spin–orbit coupling", "program": "dft", "known_error": "We have no test on magnets, and in our tests on 54 other crystals with direct gaps over 1.2 eV, it missed the refractive index measured below the gap by 3% on average."}, "notes": ["In a magnet one shift for all transitions is crude, and those within an ion's own shell, which colour many such crystals, are missing.", "The onsets share the error of HSE06's gap. In our tests on 44 magnetic insulators of 3d metals, HSE06 missed the measured gap, mostly an edge of absorption, by 0.7 eV on average, and was usually too wide.", "The remaining notes are on the crystal's structure and ground state.", "In our tests on oxides, the gap in r²SCAN with a U missed measured ones by 0.5 eV on average, and was about as often too wide as too narrow.", "r²SCAN+U can choose the wrong magnetic order, or give one to a crystal that really has none."], "structure": {"cell": {"a": 6.479, "b": 8.526, "c": 11.186, "beta": 90.78}, "sites": [["Co", "4e", 0.1091, 0.1687, 0.0554], ["Co", "4e", 0.2416, 0.6682, 0.6402], ["Co", "4e", 0.389, 0.0553, 0.6244], ["As", "4e", 0.1027, 0.0452, 0.3559], ["As", "4e", 0.3916, 0.5854, 0.3661], ["O", "4e", 0.0369, 0.2309, 0.3958], ["O", "4e", 0.076, 0.0961, 0.6172], ["O", "4e", 0.1374, 0.0398, 0.2064], ["O", "4e", 0.1989, 0.5699, 0.4698], ["O", "4e", 0.2953, 0.6417, 0.2322], ["O", "4e", 0.3253, 0.5024, 0.9289], ["O", "4e", 0.4279, 0.211, 0.0784], ["O", "4e", 0.4721, 0.095, 0.8264]], "relaxed_in": "r²SCAN+U (U = 2.3 eV on Co)", "starting_structure": "a calculated one from the Materials Project"}, "values": {"refractive_index_at_long_wavelengths": 1.87, "electronic_permittivity": 3.5, "refractive_index_at_589_nm": 1.91, "refractive_index_at_589_nm_by_polarisation": {"at 36° from c": 1.89, "along b": 1.91, "at 37° from a": 1.92}, "birefringence_at_long_wavelengths": 0.03, "birefringence_at_589_nm": 0.032, "abbe_number": 34, "onset_of_direct_absorption_at_1_per_μm_eV": 4.24, "onset_above_band_gap_eV": 0.68, "onset_of_direct_absorption_at_10_per_μm_eV": 5.15, "direct_absorption_at_589_nm_per_μm": 0, "efficiency_of_an_ideal_solar_cell_0.5_μm_thick_by_direct_absorption_percent": 0.1}, "ground_state": {"method": "r²SCAN+U", "program": "dft", "energy_above_hull_meV_per_atom": 10, "magnetic_order": "antiferromagnetic"}, "notes_on_the_results": {"notes": ["Every transition is moved up by 0.94 eV, which makes the least direct gap 3.66 eV, as in HSE06. The band gap in HSE06 is 3.56 eV, and without phonons nothing is absorbed between the two.", "The transition across r²SCAN+U's least direct gap, at Γ, is weak: its Kane energy 2|p|²/m is 0.13 eV, as a mean over polarisations. That is summed over the 2 transitions within about 0.03 eV of the lowest. The first transition at that point whose mean Kane energy is 1 eV or more lies 1.52 eV higher.", "Direct absorption that is under 1 per μm, but can still matter in a thick piece, begins at the least direct gap of 3.66 eV.", "Some polarisation reaches 1 per μm at 4.08 eV, and at 4.30 eV all of them do, a spread of 0.22 eV. The first polarisation lies at 19° from c and the last along a, 69° apart.", "Up to 11 eV, the mean ε₂, smoothed, has a peak of 2.7 at 6.5 eV.", "The remaining notes are on the crystal's structure and ground state.", "The crystal lies 10 meV per atom above another structure of this formula, one from the Materials Project in space group P2_1/c too but with its atoms arranged differently."]}, "run_times": {"this_property": ["HSE06 single point with band energies (52 atoms, 12 k-points, bands at 6 k-points, spin-polarised): 4.3 min on 32 vCPUs (AMD EPYC).", "r²SCAN+U single point with independent-particle optics, 2 runs (52 atoms, 72 k-points, spin-polarised): 19 min (1 k-point for the optics, 137 empty bands) and 77 min (200 empty bands) on 16 vCPUs (AMD EPYC).", "Together these used 28 vCPU-hours."]}}